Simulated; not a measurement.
{"formula": "SrGa2O4", "space_group": "P2_1", "property": "point defect", "of": {"defect": "Cl on O's site", "site": ["O", "2a", 0.3419, 0.4925, 0.3469]}, "method": {"name": "HSE06 supercell at one k-point, with the atoms held where r²SCAN left them after a search in PBEsol, and corrected for its size", "program": "VASP 6.6.1, with our DFT code for the band gap and the permittivities, and pydefect 0.10.1 for the correction"}, "notes": ["The remaining notes are on the crystal's structure and ground state.", "The gap in r²SCAN is typically 20 to 30% too narrow, by our tests."], "caution": "Some of these results are doubtful; see the notes after them.", "structure": {"cell": {"a": 5.316, "b": 8.984, "c": 8.496, "beta": 93.77}, "sites": [["Sr", "2a", 0.1964, 0, 0.0361], ["Sr", "2a", 0.2459, 0.008, 0.49], ["Ga", "2a", 0.1927, 0.6756, 0.3242], ["Ga", "2a", 0.2239, 0.6726, 0.7159], ["Ga", "2a", 0.2694, 0.3449, 0.2024], ["Ga", "2a", 0.2942, 0.333, 0.8094], ["O", "2a", 0.0627, 0.7931, 0.852], ["O", "2a", 0.0894, 0.4841, 0.7298], ["O", "2a", 0.0961, 0.7361, 0.5201], ["O", "2a", 0.1165, 0.1568, 0.7898], ["O", "2a", 0.3419, 0.4925, 0.3469], ["O", "2a", 0.3694, 0.4075, 0.0103], ["O", "2a", 0.3944, 0.8293, 0.2699], ["O", "2a", 0.4293, 0.1685, 0.2643]], "relaxed_in": "r²SCAN", "starting_structure": "a guess, made by putting other elements into another crystal's structure, and relaxing or resizing it with learned potentials"}, "values": {"host_band_gap_eV": 4.81, "stable_charges": [1, -1], "transition_levels": [{"charges": "+1/-1", "above_valence_band_eV": 4.16, "below_conduction_band_eV": 0.65}]}, "ground_state": {"method": "r²SCAN", "program": "our DFT code", "energy_above_hull_meV_per_atom": 7, "magnetic_order": "none"}, "notes_on_the_results": {"notes": ["Charges from +1 to −1 were calculated, in a supercell of 56 atoms whose images lie 9.7 Å apart. There, at one mean-value k-point, away from Γ, VASP relaxed 13 defect structures with PBEsol, and then, with r²SCAN, the best at each charge that the defect held. A relaxation stops, often at its first step in the second functional, once it is predicted to gain under 4 meV more in the first or 8 meV in the second, and that gain is counted. One that runs out of steps may have up to 50 meV left. The size correction (after Kumagai and Oba) uses a static permittivity of 7.8 to 11.1 by axis. Of three sites it is on the one that is lowest at a charge of +1, by 0.31 and 0.64 eV in PBEsol. Its other charges were started only there, and on another site its levels may differ. Of the eight sites that O has, only three were calculated.", "VASP then ran HSE06 on three of the defect's structures and on the perfect cell, with the atoms held. Those are the states that were stable in r²SCAN or might become so, and the hybrid hasn't tested any other charge. The valence-band top is the perfect cell's highest level, moved by r²SCAN's step from its k-point to the true top, and the gap of 4.8 eV is HSE06's by our DFT code.", "As the Fermi level rises through the gap, the defect's charge goes from +1 to −1. (+1/−1) lies 4.16 eV above the valence-band top and 0.65 eV below the conduction-band bottom. It takes more than one electron at once (negative U), and there the charge 0 lies 0.59 eV higher by a hydrogen-like estimate.", "Counting from the valence-band top, the study from r²SCAN's energies, in the same gap, has (+1/−1) at 4.01 eV.", "At a charge of +1, it has 2 Ga at 2.26 to 2.47 Å and 2 Sr at 2.86 to 3.26 Å, where O had 2 Ga at 1.83 Å and 1 Sr at 2.52 Å, and lies 0.4 Å off the site. At a charge of −1, it has 6 Ga at 2.57 to 3.40 Å, 3 Sr at 2.83 to 3.50 Å and 5 O at 2.83 to 3.04 Å, where O had 2 Ga at 1.83 Å, 2 Sr at 2.52 to 3.50 Å and 1 O at 3.04 Å, and lies 2.1 Å off the site, and one O atom has moved 1.0 Å away from the defect's site.", "At a charge of −1 it has moved so far that it is really an interstitial beside a vacancy. Only the nearest neighbours are listed, so longer bonds may be left out.", "HSE06 often makes so wide a gap too narrow, by a few tenths of an eV or, in the widest, by over 2 eV, so levels may lie further from one edge or both than is given, and one just inside the true gap may be missed.", "The remaining notes are on the crystal's structure and ground state.", "The crystal lies 7 meV per atom above another structure of this formula, one from the Materials Project in space group P2_1/c."], "on_the_method": {"known_error": "Twenty donors' levels were 0.13 eV from measured ones on average, but the eight deeper than 0.1 eV were 0.3 off and the worst 1.2."}}, "run_times": {"this_property": ["Our DFT code, r²SCAN single point (28 atoms, 24 k-points): 35 s on 4 vCPUs (Intel Xeon).", "Our DFT code, HSE06 single point (28 atoms, 16 k-points): 3.2 min on 16 vCPUs (Intel Xeon).", "Our DFT code, r²SCAN single point with band energies (28 atoms, 54 k-points, bands at 4 k-points): 11 s on 16 vCPUs (AMD EPYC).", "Our DFT code, r²SCAN DFPT Γ-point phonons, permittivity and Born charges with their ground state (28 atoms, 24 k-points, further k-points of its own for the field's response): 6.7 min on 16 vCPUs (Intel Xeon).", "pydefect, finite-size charge corrections, 18 runs: 2 s each on 4 vCPUs, summing to 36 s.", "Its runs, timed or not, include those on the perfect crystal, and the semilocal search for the defect's structures."]}}